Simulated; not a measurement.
{"material": "amorphous SiO₂/largely crystalline HfO₂ with an oxide layer of Ge, at 3.6×10¹⁴ cations/cm²", "family": "thinner and thicker dipole layers between amorphous silica and largely crystalline hafnia", "design": {"dopant": "Ge", "codopant": null, "share": 50, "cations": 4}, "added_cations_1e14_per_cm2": {"Ge": 3.63}, "method": "Learned potentials made this structure. NEP89 quenched the two films, and PET-MAD relaxed them, and then, with every mass set to 25 u, melted the middle of the stack at 5000 K, held it at 3200 K for 4.5 ps, cooled it to 1400 K in 9 ps and then to 100 K, and relaxed it. r²SCAN at 500 eV (PAW, Γ point, dipole correction) then relaxed it for up to 12 steps, towards 0.12 eV/Å. Atoms tagged 0 stayed where the potentials put them, and those tagged 2 moved as one body. The undoped stacks' and crystalline oxides' values were calculated beforehand in the DFT code, with the same PAW files. A threshold shift is the vacuum step of a blank, which is the same stack with a layer of HfO₂, less this stack's. The blank's layer has as many cations as this one. What HSE06 adds to the blank is taken from a blank with eight. No cell was tested for whether bonds still join the silica to the hafnia.", "check_against_measurements": "At this dose the method failed its check. With La, Al and Y, mean shifts from the blank were 0.165 V off, where predicting no shift gives 0.166, though the three came out in the measured order. From the stack with no layer, which wasn't the check's zero, they were 0.05 V off. The measured values were interpolated or scaled from other doses, and the other elements and quantities are unchecked at this one. No measured shift was compared for Ge.", "limits": "There is no silicon channel, gate metal or fixed charge, and the layer was put at the interface by hand. The potentials have no explicit long-range electrostatics. PET-MAD's energies favour large dipoles more than r²SCAN's do, so it probably exaggerates differences between layers. The slab's free faces can set its gap. The melt's height is fixed by an assumed volume for each oxide, which the added thickness mostly repeats.", "note": "This is one small glass. Its step scatters from glass to glass by 0.6 to 1.2 V, depending on the layer, so only the mean of many is a prediction. A state's shares are as the DFT code divides it among the atoms, and another division would give other shares.", "zero_of_the_shifts": "The blank only adds HfO₂ to HfO₂, which should shift nothing, yet its vacuum step lies 0.21 ± 0.05 V from that of the stack with no layer, for an unknown cause. So the zero of these shifts is unsure by about that much, and those from the blank were mostly more negative than the measured ones.", "threshold_shift_of_all_cells_V": {"mean": 0.013, "standard_error": 0.075, "cells": 125, "mean_from_the_stack_with_no_layer": 0.232}, "r2SCAN": {"vacuum_step_hafnia_less_silica_eV": -3.228, "slab_gap_eV": 0.618, "highest_filled_state_shares": {"O": 0.94, "Si": 0.06, "Hf": 0.0, "Ge": 0.0}, "lowest_empty_state_shares": {"O": 0.53, "Si": 0.01, "Hf": 0.29, "Ge": 0.18}, "threshold_shift_V": 0.911, "largest_force_left_eV_per_angstrom": 0.1, "dopants": {"Ge": {"effective_coordination_number": 4.02, "oxygen_bond_angstrom": 1.768, "share_of_its_oxygens_on_Si": 0.2, "share_of_its_oxygens_on_Hf": 0.73}}, "Si_O_Si_bridges": 42, "oxygens_on_one_Si": 12, "O_O_bonds": 0}, "structure_from_the_learned_potentials": {"cell_angstrom": [10.5, 10.5, 28.0], "elements": "O O Si O Si O O O O O Si Si O O O O O O O Si O O Si O O O O O Si O O O O Si O Si O Si O O Si O O O Si O O O Si O Si Si Si Si Si O O O O O O O O O Si Si Si Si O Si O Si Hf O O O Hf Hf O O O O O O Hf Hf O O O O O O O O O O O O O O O Hf Hf O O Hf Hf O O Hf Hf O O O Hf O O Hf Hf Hf O Hf O O O O O Hf O O Hf Hf O Hf O O O O Hf Hf O O Hf Hf Ge Ge O O O Ge Ge O O O O O", "tags": "000100110111100000111011001101010000010101100100101111111100111110000000112212212121222121111221222222112111122221221122112121122211211112121112111111111111", "positions_angstrom": [[3.497, 2.172, 6.329], [4.709, 10.22, 8.656], [0.591, 2.062, 8.691], [7.459, 2.608, 9.362], [2.102, 1.363, 6.339], [1.678, 7.81, 5.232], [0.778, 2.268, 10.303], [5.274, 1.823, 12.899], [9.574, 1.588, 8.347], [8.856, 0.712, 10.589], [6.874, 4.03, 9.813], [9.26, 5.414, 11.477], [5.497, 3.975, 10.763], [1.025, 2.388, 5.674], [9.637, 4.157, 6.422], [4.038, 8.484, 5.883], [7.383, 0.137, 8.298], [5.687, 0.768, 6.489], [4.841, 7.81, 10.88], [3.506, 4.893, 14.246], [9.809, 6.544, 10.532], [10.448, 8.305, 8.964], [4.7, 0.994, 9.667], [8.003, 4.665, 10.792], [1.365, 6.654, 7.612], [8.922, 6.267, 8.043], [7.81, 8.088, 9.719], [2.355, 7.917, 9.892], [2.509, 8.99, 5.989], [2.858, 0.704, 17.066], [2.26, 10.498, 5.464], [2.818, 3.549, 11.38], [4.19, 7.248, 8.26], [8.236, 1.189, 9.166], [9.948, 6.637, 5.697], [6.011, 10.142, 7.631], [7.526, 5.428, 6.002], [3.803, 7.214, 9.808], [5.747, 3.474, 6.404], [10.124, 0.187, 12.916], [4.978, 2.168, 6.944], [8.736, 6.013, 12.928], [0.117, 4.479, 11.729], [4.911, 2.234, 8.587], [9.001, 5.64, 6.551], [6.467, 7.497, 12.936], [5.216, 6.1, 6.364], [1.629, 1.094, 7.888], [1.15, 3.275, 11.5], [0.963, 3.523, 8.051], [5.1, 8.196, 12.415], [9.133, 7.373, 9.265], [6.07, 0.601, 12.195], [4.093, 4.601, 11.252], [7.886, 7.202, 13.69], [2.034, 5.364, 14.772], [3.58, 5.666, 10.203], [1.321, 2.447, 12.916], [6.573, 4.87, 8.457], [2.074, 9.091, 7.542], [7.533, 0.377, 12.772], [6.047, 0.837, 10.596], [8.948, 2.509, 12.678], [3.512, 1.039, 10.77], [8.931, 0.94, 12.162], [6.244, 4.941, 6.85], [4.938, 7.596, 6.892], [1.471, 7.997, 8.537], [6.199, 8.6, 7.164], [1.042, 6.544, 6.013], [1.518, 5.007, 5.729], [0.704, 3.779, 6.449], [8.586, 3.014, 14.508], [9.519, 2.171, 17.819], [6.334, 6.298, 20.953], [9.834, 3.775, 20.764], [6.212, 3.792, 18.655], [8.084, 5.183, 21.246], [8.079, 9.062, 22.699], [8.11, 10.259, 19.044], [6.334, 3.774, 20.762], [1.159, 2.512, 19.067], [2.833, 6.297, 20.955], [0.566, 4.892, 18.62], [4.583, 5.184, 21.245], [1.082, 10.435, 21.231], [8.087, 6.623, 22.766], [0.804, 10.122, 19.009], [9.833, 1.054, 20.945], [3.005, 0.118, 13.923], [8.238, 4.265, 19.061], [5.19, 7.435, 17.829], [6.559, 2.104, 17.584], [4.581, 9.063, 22.703], [4.583, 6.622, 22.769], [1.922, 3.526, 16.792], [6.33, 9.026, 20.75], [4.582, 3.809, 22.715], [9.834, 6.3, 20.944], [4.581, 1.367, 22.76], [9.834, 9.029, 20.748], [6.334, 7.772, 22.336], [4.731, 0.825, 17.579], [4.297, 2.62, 18.412], [2.833, 9.024, 20.749], [8.04, 0.784, 17.244], [9.808, 8.686, 18.517], [0.152, 7.284, 17.275], [6.387, 5.021, 17.175], [1.082, 5.183, 21.244], [9.834, 7.771, 22.331], [1.084, 3.809, 22.716], [1.083, 1.366, 22.762], [3.474, 8.421, 15.951], [2.833, 7.772, 22.336], [2.832, 1.05, 20.944], [6.828, 3.879, 14.599], [3.347, 1.598, 12.685], [9.833, 2.516, 22.343], [6.333, 2.516, 22.342], [8.435, 1.238, 15.293], [10.04, 9.877, 14.701], [8.082, 3.809, 22.718], [6.361, 10.065, 17.002], [2.831, 3.773, 20.76], [3.748, 7.875, 13.31], [3.384, 3.249, 14.331], [4.581, 10.434, 21.23], [1.078, 6.622, 22.766], [6.333, 1.05, 20.948], [0.864, 5.614, 16.644], [0.993, 1.029, 17.644], [8.083, 1.367, 22.764], [2.814, 3.91, 18.628], [4.582, 5.697, 15.334], [0.653, 1.242, 15.513], [4.168, 5.193, 12.793], [1.082, 9.062, 22.702], [1.368, 2.975, 14.965], [8.083, 10.437, 21.23], [7.419, 6.593, 15.147], [9.73, 9.977, 16.885], [6.434, 8.771, 18.644], [2.833, 2.516, 22.34], [2.825, 8.94, 14.37], [9.921, 3.486, 18.951], [1.122, 8.716, 14.571], [5.223, 9.785, 12.562], [2.732, 5.94, 17.435], [6.399, 5.27, 15.513], [3.975, 6.97, 16.752], [10.157, 4.096, 15.342], [8.759, 8.478, 14.122], [8.085, 7.716, 18.601], [4.817, 10.22, 19.122], [4.545, 4.941, 19.182]]}, "structure_after_r2SCAN": {"cell_angstrom": [10.5, 10.5, 28.0], "elements": "O O Si O Si O O O O O Si Si O O O O O O O Si O O Si O O O O O Si O O O O Si O Si O Si O O Si O O O Si O O O Si O Si Si Si Si Si O O O O O O O O O Si Si Si Si O Si O Si Hf O O O Hf Hf O O O O O O Hf Hf O O O O O O O O O O O O O O O Hf Hf O O Hf Hf O O Hf Hf O O O Hf O O Hf Hf Hf O Hf O O O O O Hf O O Hf Hf O Hf O O O O Hf Hf O O Hf Hf Ge Ge O O O Ge Ge O O O O O", "tags": "000100110111100000111011001101010000010101100100101111111100111110000000112212212121222121111221222222112111122221221122112121122211211112121112111111111111", "positions_angstrom": [[3.497, 2.172, 6.329], [4.709, 10.22, 8.656], [0.591, 2.062, 8.691], [7.455, 2.587, 9.374], [2.102, 1.363, 6.339], [1.678, 7.81, 5.232], [0.785, 2.153, 10.293], [5.318, 1.54, 12.94], [9.574, 1.588, 8.347], [8.873, 0.592, 10.526], [6.885, 4.021, 9.803], [9.344, 5.293, 11.431], [5.499, 3.923, 10.737], [1.025, 2.388, 5.674], [9.637, 4.157, 6.422], [4.038, 8.484, 5.883], [7.383, 0.137, 8.298], [5.687, 0.768, 6.489], [4.87, 7.5, 10.846], [3.48, 4.564, 14.155], [9.997, 6.321, 10.436], [10.448, 8.305, 8.964], [4.731, 0.984, 9.644], [8.033, 4.588, 10.797], [1.365, 6.654, 7.612], [8.922, 6.267, 8.043], [7.917, 7.93, 9.984], [2.364, 7.86, 9.892], [2.509, 8.99, 5.989], [2.864, 0.044, 16.972], [2.26, 10.498, 5.464], [2.821, 3.388, 11.377], [4.19, 7.248, 8.26], [8.236, 1.189, 9.166], [9.948, 6.637, 5.697], [6.011, 10.142, 7.631], [7.526, 5.428, 6.002], [3.758, 7.067, 9.773], [5.747, 3.474, 6.404], [10.162, -0.2, 12.793], [4.978, 2.168, 6.944], [8.814, 5.867, 12.89], [0.131, 4.28, 11.808], [4.911, 2.234, 8.587], [9.001, 5.64, 6.551], [6.471, 7.266, 12.929], [5.216, 6.1, 6.364], [1.629, 1.094, 7.888], [1.174, 3.104, 11.508], [0.963, 3.523, 8.051], [5.146, 7.963, 12.342], [9.174, 7.305, 9.332], [6.11, 0.384, 12.126], [4.054, 4.476, 11.182], [7.868, 6.932, 13.671], [2.039, 5.048, 14.729], [3.469, 5.508, 10.126], [1.348, 2.144, 12.849], [6.573, 4.87, 8.457], [2.074, 9.091, 7.542], [7.569, 0.108, 12.697], [6.074, 0.812, 10.576], [9.071, 2.167, 12.709], [3.536, 0.945, 10.734], [8.985, 0.628, 12.094], [6.244, 4.941, 6.85], [4.938, 7.596, 6.892], [1.471, 7.997, 8.537], [6.199, 8.6, 7.164], [1.042, 6.544, 6.013], [1.518, 5.007, 5.729], [0.704, 3.779, 6.449], [8.575, 2.577, 14.495], [9.525, 1.456, 17.764], [6.378, 5.465, 20.811], [9.878, 2.942, 20.621], [6.26, 3.103, 18.486], [8.128, 4.35, 21.103], [8.124, 8.229, 22.557], [8.154, 9.519, 18.903], [6.378, 2.941, 20.62], [1.223, 1.812, 18.855], [2.878, 5.465, 20.813], [0.638, 4.209, 18.565], [4.627, 4.351, 21.103], [1.126, 9.602, 21.089], [8.131, 5.79, 22.623], [0.871, 9.357, 18.916], [9.877, 0.222, 20.803], [3.063, -0.14, 13.958], [8.288, 3.586, 18.946], [5.276, 6.742, 17.657], [6.593, 1.381, 17.503], [4.625, 8.23, 22.561], [4.628, 5.789, 22.626], [2.072, 3.059, 16.632], [6.375, 8.193, 20.608], [4.626, 2.976, 22.572], [9.878, 5.468, 20.801], [4.626, 0.534, 22.618], [9.878, 8.196, 20.606], [6.378, 6.94, 22.194], [4.76, 0.099, 17.435], [4.344, 1.913, 18.242], [2.878, 8.191, 20.607], [8.062, 0.096, 17.091], [9.813, 8.016, 18.388], [0.165, 6.683, 17.162], [6.506, 4.262, 16.963], [1.127, 4.35, 21.102], [9.878, 6.938, 22.188], [1.128, 2.976, 22.574], [1.127, 0.534, 22.62], [3.534, 8.017, 15.932], [2.878, 6.939, 22.194], [2.877, 0.217, 20.802], [6.882, 3.55, 14.374], [3.406, 1.326, 12.654], [9.878, 1.684, 22.201], [6.377, 1.683, 22.2], [8.47, 0.757, 15.22], [10.11, 9.492, 14.571], [8.126, 2.976, 22.576], [6.415, 9.364, 16.851], [2.876, 2.941, 20.618], [3.82, 7.653, 13.271], [3.391, 2.929, 14.222], [4.626, 9.601, 21.088], [1.123, 5.789, 22.624], [6.377, 0.217, 20.805], [0.934, 5.043, 16.555], [0.999, 0.277, 17.548], [8.127, 0.534, 22.622], [2.882, 3.21, 18.48], [4.587, 5.264, 15.278], [0.688, 0.719, 15.459], [4.136, 5.002, 12.75], [1.126, 8.229, 22.56], [1.392, 2.433, 14.889], [8.127, 9.604, 21.088], [7.374, 6.242, 15.103], [9.812, 9.391, 16.784], [6.497, 8.055, 18.486], [2.877, 1.683, 22.198], [2.897, 8.653, 14.357], [9.976, 2.804, 18.805], [1.203, 8.359, 14.48], [5.233, 9.564, 12.39], [2.743, 5.463, 17.398], [6.412, 4.86, 15.384], [3.94, 6.485, 16.648], [10.209, 3.545, 15.332], [8.698, 8.2, 14.19], [8.125, 6.983, 18.462], [4.858, 9.483, 18.974], [4.605, 4.221, 19.034]]}, "run_times": ["melt and quench of 2 cells with the learned potential PET-MAD, 64 runs (156 atoms): 2,518 to 5,607 s each on 4 vCPUs (AMD EPYC, Intel Xeon).", "r²SCAN relaxation, 128 runs (156 atoms): 89 to 1,239 s each on 16 vCPUs (AMD EPYC, Intel Xeon).", "HSE06 single point, 3 runs (156 atoms): 444 to 1,556 s each on 16 vCPUs (AMD EPYC, Intel Xeon)."]}